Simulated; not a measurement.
{"formula": "Cu2As2O7", "space_group": "C2/m", "property": "relaxed structure and formation energy", "method": {"name": "r²SCAN", "program": "dft", "known_error": "On oxides and halides in our tests, it missed measured formation enthalpies by 0.07 eV per atom and volumes by 1% on average. Its competing phases and elements may have used one too. Put on one zero, their energies agreed within 0.13 meV per atom in nine of ten, but about one magnetic run in fifty ended in another state."}, "notes": ["The hull is built from a list of measured and predicted phases of these elements, in the same method. Most of those were relaxed by a learned potential and then loosely by DFT, which in a few left the potential's cell as it was.", "In our tests the cohesive energies of 22 transition metals missed by 0.4 eV per atom on average, and a compound carries its elements' errors in proportion.", "A label such as O1 counts that element's sites, in the structure's order.", "The formation energy is relative to fcc Cu, black As (not its usual form) and O₂ molecules.", "A real form can lie above another if it is made at high pressure or temperature. DFT can also misrank two forms, as r²SCAN puts rutile above anatase, and hcp Co above bcc.", "Its gap is called direct or indirect in the zone of the magnetic cell, which is twice as large as the crystal's primitive cell and folds its bands.", "r²SCAN can choose the wrong magnetic order, or give one to a crystal that really has none."], "caution": "Some of these results are doubtful; see the notes after them.", "values": {"formation_energy_eV_per_atom": -1.098, "energy_above_hull_meV_per_atom": 12, "cohesive_energy_eV_per_atom": 4.14, "band_gap_eV": 1.47, "gap_is_direct": false, "least_direct_gap_eV": 1.54, "density_g_per_cm3": 4.76, "volume_Å3_per_atom": 12.35, "magnetic_order": "antiferromagnetic", "kind_of_order_is_decided_in_this_method": true, "net_moment_μB_per_formula_unit": 0.0, "dimensions_of_bonding": 3, "is_polar": false, "nearest_neighbours_Å": {"As–O": 1.66, "Cu–O": 1.91}, "neighbours": {"Cu": "6 O (2 at 1.91, 2 at 1.98 and 2 at 2.69 Å)", "As": "4 O (2 at 1.66, 1 at 1.70 and 1 at 1.72 Å) [AsO₄ tetrahedron, angles 104 to 112°]", "O1": "2 As at 1.72 Å (180° apart)", "O2": "1 As at 1.70 Å and 2 Cu at 1.98 Å", "O3": "1 As at 1.66 Å and 2 Cu at 1.91 and 2.69 Å"}, "shortest_distances_of_other_pairs_Å": {"Cu–Cu": 3.07}, "lowest_mixture_of_other_formulas": [{"formula": "Cu3(AsO4)2", "space_group": "P-1", "share_of_atoms": 0.591, "formation_energy_eV_per_atom": -1.077, "structure_is_from": "the Materials Project"}, {"formula": "CuAs2O6", "space_group": "C2/m", "share_of_atoms": 0.409, "formation_energy_eV_per_atom": -1.157, "structure_is_from": "Alexandria"}], "energy_above_that_mixture_meV_per_atom": 12}, "measured": ["Measured at 673 K: a = 7.099 Å, b = 8.278 Å, c = 4.867 Å and β = 110.21° (Weil et al., Crystal Growth & Design, 2004; COD 4505378). That crystal was hot, and may have another form when cold. The relaxed one has no thermal expansion. The relaxed volume is 1.2% larger. In the measured cell, the relaxed fractional coordinates put every atom within 0.19 Å of its measured place.", "Measured on Cu2As2O7 (monoclinic): density 4.67 g/cm³.", "Measured on Cu2As2O7 (C2/c): volume 12.40 Å³/atom (293 K, diffraction)."], "structure": {"cell": {"a": 7.231, "b": 8.247, "c": 4.89, "beta": 111.35}, "sites": [["Cu", "4g", 0, 0.3136, 0], ["As", "4i", 0.2061, 0, 0.4049], ["O", "2c", 0, 0, 0.5], ["O", "4i", 0.3982, 0, 0.7334], ["O", "8j", 0.2072, 0.1676, 0.2158]], "relaxed_in": "r²SCAN", "before_relaxation": {"source": "a calculated one from the Materials Project", "space_group": "C2/m", "cell": {"a": 7.2, "b": 8.243, "c": 4.901, "beta": 111.15}, "sites": [["Cu", "4g", 0, 0.3149, 0], ["As", "4i", 0.2071, 0, 0.4037], ["O", "2c", 0, 0, 0.5], ["O", "4i", 0.4013, 0, 0.7307], ["O", "8j", 0.2083, 0.1687, 0.2144]]}}, "notes_on_the_results": {"notes": ["A learned potential took the relaxation's first steps, and DFT finished it. Its relaxation looked for no distortion of lower symmetry, except any that an order of spins or orbitals brings. A separate calculation of its harmonic phonons, in the same method, gave an imaginary mode. That may mean that the crystal would distort at 0 K, but in a metal or a magnet it can also be only an error of that calculation. These values are for the structure as given.", "Through its 6 O, Cu shares edges with 3 Cu, and corners with 6 As. Through its 4 O, As shares corners with 6 Cu and 1 As (As–O–As 180°).", "Another structure of this formula, a measured one (COD 4505377) in space group C2/c, lies 10 meV per atom below the crystal. That structure has a formation energy of −1.108 eV per atom and 12.6 Å³ per atom, and is listed with 22 atoms in its primitive cell. On its own mesh of k-points, that structure's gap is 1.5 eV in r²SCAN (a full calculation may find another magnetic order, and a gap that differs by about 1 eV).", "The relaxed crystal is itself among the listed phases, one from the Materials Project, and the Materials Project or the COD lists a sample in its space group.", "Without a U, the gap in r²SCAN of a compound with moments on an open d shell can be several times too narrow."]}, "run_times": {"relaxation_and_ground_state": ["r²SCAN single point, 6 runs (11 atoms): from 10 s (80 k-points, spin-polarised) to 23 s (144 k-points, spin-polarised, light settings) on 4 vCPUs (AMD EPYC), summing to 89 s.", "r²SCAN single point, 12 runs (spin-polarised): from 6 s (22 atoms, 72 k-points, light settings) to 15 s (22 atoms, 144 k-points) on 16 vCPUs (AMD EPYC), summing to 1.8 min.", "r²SCAN relaxation, 2 runs (spin-polarised): 13 s (11 atoms, 144 k-points, 7 steps) and 13 s (22 atoms, 40 k-points, 6 steps) on 16 vCPUs (AMD EPYC).", "r²SCAN single point with band energies, 3 runs (22 atoms, 144 k-points, spin-polarised): from 21 s (bands at 49 k-points) to 26 s (bands at 87 k-points) on 16 vCPUs (AMD EPYC), summing to 68 s.", "Together these used 60 vCPU-minutes."]}}